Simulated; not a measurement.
{"material": "amorphous La₁O₀.₉₁N₀.₃₉ on InGaAs₂", "family": "amorphous insulators on silicon, germanium and other cubic channels", "design": {"channel": "InGaAs2", "host": "La", "guest": null, "share": 0.4, "nitrogen": 0.3}, "what": "one periodic stack of amorphous La₁O₀.₉₁N₀.₃₉ and InGaAs₂(001), with two interfaces", "formula": "Ga24In24La55As40N25O57", "method": "A stack is periodic, with two abrupt interfaces on InGaAs₂(001), and has no native oxide, interlayer, hydrogen or fixed charge. Both of the channel's faces end in Ga and In. The insulator has just enough extra anions to take the electrons of the faces' cut bonds. The channel is an unstrained, ordered cell of eight atoms, and not a random alloy. The insulator was melted and quenched between the faces by the learned potential PET-MAD, with every mass set to 25 u, under restraints that keep the channel whole, its back bonds free of anions, the anions apart and the film unpolarised. Then r²SCAN relaxed it for up to about eight steps at one k-point, with the channel's inner planes held, and lined up the two sides by the potentials at their atoms. The insulator's edges are medians over 6 cells of the glass alone, which PET-MAD quenched and r²SCAN relaxed. They are from PBE0 with 1/ε∞ of exact exchange, in one snapshot of PET-MAD's zero-point and 300 K vibrations. The channel's edges are HSE06's at r²SCAN's lattice, with the valence edge raised as spin–orbit coupling raises r²SCAN's. The code is our DFT code, but for the channel's lattice and spin–orbit shift and the glass's ε∞, which are VASP's.", "check_against_measurements": {"summary": "This method failed its check, against internal photoemission from one group on 12 channels and photoemission from seven groups on silicon. Between channels, a change in the insulator's conduction edge over the channel's valence edge was 0.68 eV off (root mean square), where 0.5 was allowed and predicting no change gives 0.70. A change of insulator was 0.69 eV off for electrons, against 0.64, and 0.87 for holes, against 0.92. Without silica, both were about twice as far off as predicting no change. Against internal photoemission, the conduction edges of insulators other than silica lay 0.5 eV too low on silicon, on average, and 0.5 eV too high on germanium. Barriers for holes were 0.7 eV too high on average, and Al₂O₃'s and HfO₂'s on silicon 0.9 to 2.3 eV too high. Nine of the alloy channels weren't compared, SiGe among them. The channel's gap, which the barrier for electrons subtracts, is unchecked, as are the density, the permittivity and the bonds.", "properties": {}}, "caveats": ["The potential feels no long-range field, and it sets where the ions near the interface end up, and so the interface's dipole. Melting eight pairs again in r²SCAN moved their mean barriers by up to 0.7 eV, and the standard errors leave that out.", "A stack has a gap if r²SCAN gives it over 0.3 eV at its one k-point. The others are averaged in, and the mean is unsound if they are the majority.", "By our own rule, a cell is partly crystallised if its cations' strongest Bragg peak is over half a perfect crystal's. Glassy ones have 0.15 to 0.4 of it, and some lie between.", "The hybrid's gaps of these glasses can miss those of real films by about 2 eV either way. Silica's is 9.9 eV against a measured 8.9 (Afanas'ev and Stesmans, 2000)."], "this_stack": {"electron_barrier_ev": 1.915, "hole_barrier_ev": 0.366, "r2scan_gap_at_one_k_point_ev": 0.796}, "mean_of_all_stacks": {"electron_barrier_ev": 1.502, "hole_barrier_ev": 0.777, "percent_with_a_gap": 100.0}, "partly_crystallised": false, "strongest_bragg_peak_of_the_cations": 0.243, "mean_atom_of_the_channel_faces": {"bonds_to_insulator_anions": 1.875, "bonds_to_insulator_cations": 0.0, "bonds_along_the_face": 0.0, "share_with_under_four_bonds": 0.188}, "largest_force_left_ev_angstrom": 0.108, "quench_ps": 13.8, "structure_from_learned_potential": {"lattice_angstrom": [[11.782, 0.0, 0.0], [0.0, 11.782, 0.0], [0.0, 0.0, 35.49]], "sites_fractional": [["Ga", 0.0432, 0.9962, 0.4159], ["In", 0.2382, 0.2453, 0.4102], ["Ga", 0.0082, 0.5143, 0.4126], ["In", 0.3175, 0.7917, 0.4251], ["Ga", 0.5194, 0.9963, 0.4132], ["In", 0.7938, 0.2818, 0.4092], ["Ga", 0.5399, 0.5165, 0.4222], ["In", 0.7192, 0.7203, 0.4103], ["As", 0.1091, 0.3801, 0.3705], ["As", 0.3997, 0.1359, 0.3748], ["As", 0.1478, 0.8671, 0.3754], ["As", 0.3979, 0.6263, 0.3812], ["As", 0.624, 0.3787, 0.3747], ["As", 0.9029, 0.1208, 0.3748], ["As", 0.6227, 0.8744, 0.3701], ["As", 0.8932, 0.639, 0.3731], ["Ga", 1.0, 0.2506, 0.3298], ["In", 0.2601, 0.0079, 0.3323], ["Ga", 0.0125, 0.7609, 0.3317], ["In", 0.2571, 0.5094, 0.3337], ["Ga", 0.5057, 0.2568, 0.331], ["In", 0.759, 0.008, 0.3317], ["Ga", 0.4984, 0.7473, 0.3321], ["In", 0.757, 0.5066, 0.3314], ["As", 0.1151, 0.125, 0.2905], ["As", 0.385, 0.375, 0.2905], ["As", 0.1151, 0.625, 0.2905], ["As", 0.385, 0.875, 0.2905], ["As", 0.6151, 0.125, 0.2905], ["As", 0.885, 0.375, 0.2905], ["As", 0.6151, 0.625, 0.2905], ["As", 0.885, 0.875, 0.2905], ["Ga", 0.0, 0.0, 0.249], ["In", 0.25, 0.25, 0.249], ["Ga", 0.0, 0.5, 0.249], ["In", 0.25, 0.75, 0.249], ["Ga", 0.5, 0.0, 0.249], ["In", 0.75, 0.25, 0.249], ["Ga", 0.5, 0.5, 0.249], ["In", 0.75, 0.75, 0.249], ["As", 0.1151, 0.375, 0.2075], ["As", 0.385, 0.125, 0.2075], ["As", 0.1151, 0.875, 0.2075], ["As", 0.385, 0.625, 0.2075], ["As", 0.6151, 0.375, 0.2075], ["As", 0.885, 0.125, 0.2075], ["As", 0.6151, 0.875, 0.2075], ["As", 0.885, 0.625, 0.2075], ["Ga", 0.0, 0.25, 0.166], ["In", 0.25, 0.0, 0.166], ["Ga", 0.0, 0.75, 0.166], ["In", 0.25, 0.5, 0.166], ["Ga", 0.5, 0.25, 0.166], ["In", 0.75, 0.0, 0.166], ["Ga", 0.5, 0.75, 0.166], ["In", 0.75, 0.5, 0.166], ["As", 0.1151, 0.125, 0.1245], ["As", 0.385, 0.375, 0.1245], ["As", 0.1151, 0.625, 0.1245], ["As", 0.385, 0.875, 0.1245], ["As", 0.6151, 0.125, 0.1245], ["As", 0.885, 0.375, 0.1245], ["As", 0.6151, 0.625, 0.1245], ["As", 0.885, 0.875, 0.1245], ["Ga", 0.9969, 0.9996, 0.0806], ["In", 0.2548, 0.2445, 0.0831], ["Ga", 0.9986, 0.503, 0.0852], ["In", 0.2477, 0.7497, 0.081], ["Ga", 0.498, 0.001, 0.0832], ["In", 0.7626, 0.2377, 0.0819], ["Ga", 0.4919, 0.5077, 0.0856], ["In", 0.7465, 0.7546, 0.0828], ["As", 0.1167, 0.3777, 0.046], ["As", 0.382, 0.1191, 0.0383], ["As", 0.1067, 0.8704, 0.036], ["As", 0.3774, 0.6141, 0.0388], ["As", 0.6061, 0.3709, 0.0518], ["As", 0.8938, 0.1186, 0.0334], ["As", 0.61, 0.8786, 0.04], ["As", 0.886, 0.6269, 0.0421], ["Ga", 1.0, 0.286, 0.9985], ["In", 0.2509, 0.9863, 0.9958], ["Ga", 0.0175, 0.7206, 0.9951], ["In", 0.2298, 0.4921, 0.9967], ["Ga", 0.5179, 0.2493, 0.0053], ["In", 0.7253, 0.0185, 0.9939], ["Ga", 0.4674, 0.7665, 0.0029], ["In", 0.7443, 0.4805, 0.0125], ["N", 0.6705, 0.1232, 0.6075], ["N", 0.9129, 0.3438, 0.7137], ["La", 0.6871, 0.6366, 0.7718], ["N", 0.342, 0.9503, 0.7102], ["La", 0.4915, 0.5088, 0.6787], ["La", 0.4502, 0.9021, 0.6592], ["O", 0.1224, 0.1261, 0.4372], ["O", 0.2919, 0.4781, 0.9418], ["N", 0.9722, 0.9151, 0.4543], ["O", 0.8718, 0.6934, 0.5169], ["La", 0.3139, 0.3724, 0.502], ["La", 0.7323, 0.7509, 0.9526], ["La", 0.7327, 0.7535, 0.6645], ["O", 0.9765, 0.2334, 0.7956], ["O", 0.1364, 0.5306, 0.746], ["La", 0.16, 0.6232, 0.808], ["O", 0.7165, 0.1581, 0.7262], ["La", 0.4667, 0.9394, 0.9266], ["La", 0.6606, 0.9643, 0.7477], ["La", 0.0268, 0.3008, 0.4766], ["N", 0.8853, 0.6475, 0.8102], ["La", 0.2681, 0.6856, 0.9217], ["O", 0.6817, 0.151, 0.8558], ["La", 0.516, 0.6016, 0.5117], ["La", 0.9344, 0.4985, 0.9483], ["La", 0.8616, 0.2518, 0.8493], ["O", 0.5602, 0.7965, 0.774], ["La", 0.9792, 0.2832, 0.6467], ["N", 0.774, 0.3936, 0.8065], ["O", 0.3425, 0.5473, 0.5416], ["O", 0.5924, 0.4109, 0.889], ["N", 0.1452, 0.7869, 0.7341], ["La", 0.7879, 0.4743, 0.6895], ["La", 0.7727, 0.1572, 0.5536], ["O", 0.4799, 0.4389, 0.4645], ["O", 0.9636, 0.1439, 0.5136], ["La", 0.1417, 0.9373, 0.6935], ["O", 0.4705, 0.132, 0.9083], ["La", 0.545, 0.9626, 0.5042], ["O", 0.8383, 0.1507, 0.9105], ["N", 0.5335, 0.7844, 0.5334], ["O", 0.768, 0.7493, 0.8889], ["O", 0.3476, 0.6483, 0.8034], ["La", 0.9621, 0.7429, 0.8725], ["N", 0.9948, 0.5299, 0.4629], ["O", 0.3819, 0.6835, 0.6954], ["La", 0.4694, 0.1424, 0.5769], ["La", 0.2979, 0.3989, 0.7431], ["La", 0.8038, 0.5234, 0.4863], ["O", 0.8662, 0.3698, 0.9901], ["La", 0.4437, 0.4521, 0.8456], ["O", 0.7493, 0.9612, 0.524], ["La", 0.4933, 0.1061, 0.8417], ["La", 0.7598, 0.9722, 0.8823], ["La", 0.0947, 0.1444, 0.5644], ["O", 0.9317, 0.7199, 0.951], ["La", 0.9136, 0.1496, 0.738], ["O", 0.6398, 0.1676, 0.9861], ["La", 0.8377, 0.0417, 0.472], ["N", 0.3453, 0.99, 0.5379], ["N", 0.4832, 0.326, 0.9611], ["O", 0.1261, 0.6156, 0.8809], ["La", 0.0369, 0.746, 0.4849], ["N", 0.3279, 0.8438, 0.8848], ["O", 0.1113, 0.7873, 0.547], ["O", 0.4347, 0.3287, 0.7939], ["O", 0.3955, 0.3096, 0.5992], ["O", 0.1507, 0.2692, 0.6156], ["La", 0.6822, 0.4547, 0.6008], ["N", 0.6486, 0.6089, 0.4485], ["O", 0.6193, 0.4925, 0.7328], ["O", 0.5492, 0.1006, 0.7793], ["N", 0.4174, 0.9272, 0.4461], ["O", 0.4202, 0.6064, 0.8887], ["O", 0.3019, 0.3218, 0.8728], ["O", 0.9113, 0.4313, 0.8874], ["N", 0.2952, 0.451, 0.6673], ["O", 0.1185, 0.616, 0.9747], ["La", 0.6028, 0.1796, 0.6699], ["N", 0.6827, 0.948, 0.9407], ["O", 0.1481, 0.8111, 0.6461], ["La", 0.643, 0.2327, 0.9233], ["O", 0.3555, 0.8504, 0.9774], ["O", 0.9894, 0.9373, 0.8869], ["O", 0.3752, 0.1947, 0.4767], ["N", 0.8032, 0.3056, 0.4671], ["N", 0.8394, 0.8226, 0.6127], ["O", 0.7288, 0.5404, 0.9555], ["N", 0.6286, 0.6055, 0.6378], ["La", 0.9615, 0.4307, 0.7734], ["La", 0.571, 0.2451, 0.467], ["La", 0.271, 0.0318, 0.4776], ["O", 0.5308, 0.7175, 0.9575], ["La", 0.1805, 0.6232, 0.6846], ["O", 0.6369, 0.3704, 0.6591], ["O", 0.8212, 0.6691, 0.7194], ["O", 0.146, 0.3082, 0.5308], ["La", 0.8292, 0.0144, 0.6361], ["N", 0.0719, 0.3086, 0.951], ["O", 0.1285, 0.4271, 0.821], ["La", 0.1729, 0.2308, 0.8143], ["O", 0.1136, 0.5736, 0.6219], ["O", 0.203, 0.3593, 0.4532], ["N", 0.5919, 0.1723, 0.5246], ["La", 0.5144, 0.5121, 0.9417], ["La", 0.0272, 0.7365, 0.6013], ["La", 0.9578, 0.7842, 0.7647], ["N", 0.4509, 0.2676, 0.7091], ["La", 0.6174, 0.3041, 0.7641], ["La", 0.3212, 0.2493, 0.9346], ["La", 0.3693, 0.1148, 0.7491], ["La", 0.4793, 0.7545, 0.844], ["La", 0.3576, 0.7816, 0.7483], ["O", 0.2411, 0.7928, 0.4794], ["O", 0.0903, 0.8098, 0.8229], ["O", 0.6816, 0.5462, 0.5403], ["La", 0.7564, 0.5277, 0.8561], ["O", 0.8549, 0.4315, 0.6284], ["O", 0.2983, 0.0663, 0.8171], ["O", 0.5629, 0.9305, 0.865], ["O", 0.8545, 0.9498, 0.7587], ["O", 0.4302, 0.0875, 0.6408], ["La", 0.3079, 0.7954, 0.5417], ["N", 0.2055, 0.2341, 0.7458], ["O", 0.067, 0.2039, 0.8717], ["La", 0.2451, 0.4488, 0.598], ["O", 0.6316, 0.0599, 0.4452], ["N", 0.9339, 0.1467, 0.599], ["O", 0.9746, 0.0797, 0.6805], ["O", 0.228, 0.0608, 0.9429], ["La", 0.0225, 0.1155, 0.9271], ["La", 0.3108, 0.2446, 0.6604], ["La", 0.1852, 0.9467, 0.8572], ["O", 0.5891, 0.592, 0.8274], ["La", 0.1267, 0.409, 0.8892], ["La", 0.7382, 0.7772, 0.5542], ["N", 0.6334, 0.9281, 0.6809]]}, "structure_after_r2scan": {"lattice_angstrom": [[11.782, 0.0, 0.0], [0.0, 11.782, 0.0], [0.0, 0.0, 35.49]], "sites_fractional": [["Ga", 0.0317, 0.9986, 0.4139], ["In", 0.2468, 0.2412, 0.4169], ["Ga", 0.0061, 0.5082, 0.4117], ["In", 0.3109, 0.7859, 0.4245], ["Ga", 0.5095, 0.9939, 0.4122], ["In", 0.7889, 0.2805, 0.4096], ["Ga", 0.5344, 0.5133, 0.4208], ["In", 0.7205, 0.7165, 0.4105], ["As", 0.1146, 0.3715, 0.3727], ["As", 0.3967, 0.1357, 0.3736], ["As", 0.1423, 0.8675, 0.3751], ["As", 0.3952, 0.6251, 0.3799], ["As", 0.6209, 0.3763, 0.3736], ["As", 0.8988, 0.123, 0.3734], ["As", 0.6193, 0.8702, 0.3706], ["As", 0.8941, 0.6383, 0.3722], ["Ga", 0.0026, 0.2524, 0.3302], ["In", 0.2584, 0.0068, 0.3328], ["Ga", 0.0118, 0.761, 0.3315], ["In", 0.2536, 0.505, 0.3346], ["Ga", 0.5041, 0.2547, 0.3306], ["In", 0.755, 0.0043, 0.3324], ["Ga", 0.4973, 0.7462, 0.332], ["In", 0.7561, 0.5054, 0.3318], ["As", 0.1151, 0.125, 0.2905], ["As", 0.385, 0.375, 0.2905], ["As", 0.1151, 0.625, 0.2905], ["As", 0.385, 0.875, 0.2905], ["As", 0.6151, 0.125, 0.2905], ["As", 0.885, 0.375, 0.2905], ["As", 0.6151, 0.625, 0.2905], ["As", 0.885, 0.875, 0.2905], ["Ga", 0.0, 0.0, 0.249], ["In", 0.25, 0.25, 0.249], ["Ga", 0.0, 0.5, 0.249], ["In", 0.25, 0.75, 0.249], ["Ga", 0.5, 0.0, 0.249], ["In", 0.75, 0.25, 0.249], ["Ga", 0.5, 0.5, 0.249], ["In", 0.75, 0.75, 0.249], ["As", 0.1151, 0.375, 0.2075], ["As", 0.385, 0.125, 0.2075], ["As", 0.1151, 0.875, 0.2075], ["As", 0.385, 0.625, 0.2075], ["As", 0.6151, 0.375, 0.2075], ["As", 0.885, 0.125, 0.2075], ["As", 0.6151, 0.875, 0.2075], ["As", 0.885, 0.625, 0.2075], ["Ga", 0.0, 0.25, 0.166], ["In", 0.25, 0.0, 0.166], ["Ga", 0.0, 0.75, 0.166], ["In", 0.25, 0.5, 0.166], ["Ga", 0.5, 0.25, 0.166], ["In", 0.75, 0.0, 0.166], ["Ga", 0.5, 0.75, 0.166], ["In", 0.75, 0.5, 0.166], ["As", 0.1151, 0.125, 0.1245], ["As", 0.385, 0.375, 0.1245], ["As", 0.1151, 0.625, 0.1245], ["As", 0.385, 0.875, 0.1245], ["As", 0.6151, 0.125, 0.1245], ["As", 0.885, 0.375, 0.1245], ["As", 0.6151, 0.625, 0.1245], ["As", 0.885, 0.875, 0.1245], ["Ga", 0.9955, 0.9994, 0.0802], ["In", 0.2548, 0.2443, 0.0834], ["Ga", 0.999, 0.502, 0.0851], ["In", 0.2465, 0.7498, 0.0809], ["Ga", 0.4981, 0.9999, 0.0831], ["In", 0.7622, 0.2377, 0.0816], ["Ga", 0.4918, 0.5077, 0.0856], ["In", 0.7451, 0.7556, 0.0829], ["As", 0.1138, 0.3737, 0.0464], ["As", 0.3806, 0.1165, 0.0395], ["As", 0.1012, 0.8658, 0.0372], ["As", 0.3725, 0.6105, 0.0398], ["As", 0.6033, 0.3689, 0.0526], ["As", 0.8899, 0.1167, 0.0335], ["As", 0.6066, 0.8753, 0.04], ["As", 0.8814, 0.6233, 0.0437], ["Ga", 0.9961, 0.2839, 0.9982], ["In", 0.2461, 0.9826, 0.9979], ["Ga", 0.0089, 0.7154, 0.9965], ["In", 0.2228, 0.4892, 0.9968], ["Ga", 0.5145, 0.2473, 0.006], ["In", 0.718, 0.0164, 0.9932], ["Ga", 0.4612, 0.7624, 0.0034], ["In", 0.7409, 0.4778, 0.0128], ["N", 0.6499, 0.1117, 0.6051], ["N", 0.8946, 0.3346, 0.7131], ["La", 0.6651, 0.6278, 0.77], ["N", 0.3215, 0.9388, 0.7094], ["La", 0.4705, 0.4921, 0.6781], ["La", 0.4274, 0.8892, 0.6584], ["O", 0.1115, 0.1268, 0.4359], ["O", 0.2821, 0.4738, 0.9423], ["N", 0.965, 0.9135, 0.4523], ["O", 0.8601, 0.6895, 0.5156], ["La", 0.3112, 0.3595, 0.504], ["La", 0.7217, 0.747, 0.9527], ["La", 0.7111, 0.7414, 0.6633], ["O", 0.9634, 0.2222, 0.7947], ["O", 0.1203, 0.5236, 0.7464], ["La", 0.1445, 0.6124, 0.8086], ["O", 0.698, 0.1456, 0.7255], ["La", 0.453, 0.9314, 0.9253], ["La", 0.6418, 0.9523, 0.7473], ["La", 0.02, 0.2982, 0.478], ["N", 0.8687, 0.6408, 0.8107], ["La", 0.2542, 0.6781, 0.9212], ["O", 0.6666, 0.1443, 0.8556], ["La", 0.4978, 0.6024, 0.5096], ["La", 0.9243, 0.4961, 0.9466], ["La", 0.8477, 0.2434, 0.8481], ["O", 0.5382, 0.7862, 0.7749], ["La", 0.9589, 0.2728, 0.6454], ["N", 0.7598, 0.381, 0.8059], ["O", 0.3339, 0.5302, 0.54], ["O", 0.5786, 0.4009, 0.8892], ["N", 0.1244, 0.7797, 0.73], ["La", 0.7683, 0.4624, 0.6887], ["La", 0.7512, 0.1555, 0.5527], ["O", 0.4687, 0.4364, 0.4615], ["O", 0.9525, 0.1388, 0.5122], ["La", 0.1235, 0.9284, 0.6901], ["O", 0.4572, 0.1236, 0.9094], ["La", 0.527, 0.9614, 0.5032], ["O", 0.8242, 0.144, 0.9112], ["N", 0.513, 0.7842, 0.5327], ["O", 0.7535, 0.7443, 0.8902], ["O", 0.3321, 0.63, 0.8037], ["La", 0.9459, 0.7364, 0.8709], ["N", 0.9795, 0.5254, 0.4612], ["O", 0.3617, 0.6697, 0.6953], ["La", 0.4491, 0.1365, 0.5778], ["La", 0.2823, 0.3901, 0.7434], ["La", 0.7907, 0.5176, 0.4869], ["O", 0.8653, 0.3707, 0.9917], ["La", 0.4281, 0.4449, 0.8446], ["O", 0.7292, 0.959, 0.5217], ["La", 0.4758, 0.1045, 0.8412], ["La", 0.7442, 0.9666, 0.8816], ["La", 0.0771, 0.1323, 0.5643], ["O", 0.922, 0.716, 0.953], ["La", 0.8954, 0.1385, 0.7374], ["O", 0.6389, 0.1691, 0.9878], ["La", 0.8274, 0.0365, 0.4714], ["N", 0.3253, 0.9886, 0.5356], ["N", 0.471, 0.3216, 0.963], ["O", 0.1072, 0.6062, 0.8825], ["La", 0.0255, 0.74, 0.4835], ["N", 0.3093, 0.8361, 0.8837], ["O", 0.0957, 0.7834, 0.5442], ["O", 0.421, 0.3121, 0.7956], ["O", 0.3786, 0.3038, 0.6005], ["O", 0.1319, 0.2564, 0.6151], ["La", 0.6584, 0.4473, 0.5995], ["N", 0.6431, 0.6039, 0.4472], ["O", 0.5993, 0.4807, 0.7326], ["O", 0.5304, 0.0871, 0.7792], ["N", 0.4064, 0.9234, 0.4445], ["O", 0.407, 0.5988, 0.8886], ["O", 0.2908, 0.3103, 0.8737], ["O", 0.8975, 0.4228, 0.8874], ["N", 0.2713, 0.4376, 0.6678], ["O", 0.1104, 0.6129, 0.9763], ["La", 0.5826, 0.1687, 0.6693], ["N", 0.6693, 0.9454, 0.941], ["O", 0.1368, 0.8071, 0.641], ["La", 0.6308, 0.2242, 0.9229], ["O", 0.349, 0.8479, 0.9794], ["O", 0.9715, 0.932, 0.8857], ["O", 0.3521, 0.1867, 0.466], ["N", 0.7884, 0.3, 0.4671], ["N", 0.822, 0.8126, 0.6116], ["O", 0.7193, 0.535, 0.9565], ["N", 0.6076, 0.5941, 0.6372], ["La", 0.9473, 0.4192, 0.7714], ["La", 0.5601, 0.2427, 0.4644], ["La", 0.2476, 0.017, 0.476], ["O", 0.5208, 0.71, 0.9585], ["La", 0.1626, 0.611, 0.6831], ["O", 0.6184, 0.3587, 0.6578], ["O", 0.8017, 0.6588, 0.7192], ["O", 0.1391, 0.3015, 0.5319], ["La", 0.8097, 0.0055, 0.6349], ["N", 0.0669, 0.3018, 0.951], ["O", 0.1192, 0.4165, 0.8212], ["La", 0.1594, 0.2208, 0.8139], ["O", 0.0961, 0.5651, 0.6203], ["O", 0.1937, 0.3641, 0.4561], ["N", 0.5644, 0.1813, 0.5231], ["La", 0.504, 0.5059, 0.9407], ["La", 0.0113, 0.7285, 0.5988], ["La", 0.9408, 0.7727, 0.7629], ["N", 0.4346, 0.2599, 0.7087], ["La", 0.6019, 0.2931, 0.7639], ["La", 0.3092, 0.2415, 0.9357], ["La", 0.3523, 0.1027, 0.7485], ["La", 0.4649, 0.7468, 0.8426], ["La", 0.3333, 0.7711, 0.7474], ["O", 0.232, 0.7837, 0.4782], ["O", 0.0744, 0.8006, 0.8216], ["O", 0.6637, 0.5516, 0.5389], ["La", 0.7437, 0.5189, 0.8541], ["O", 0.8328, 0.4228, 0.6268], ["O", 0.2829, 0.055, 0.8161], ["O", 0.5472, 0.924, 0.8649], ["O", 0.8373, 0.9387, 0.7574], ["O", 0.4077, 0.0781, 0.6405], ["La", 0.2932, 0.7962, 0.5434], ["N", 0.193, 0.2262, 0.7453], ["O", 0.0546, 0.1943, 0.8717], ["La", 0.224, 0.4342, 0.5968], ["O", 0.6219, 0.0558, 0.4439], ["N", 0.9134, 0.1362, 0.5973], ["O", 0.9565, 0.0751, 0.6791], ["O", 0.2159, 0.0566, 0.9462], ["La", 0.0084, 0.1072, 0.9265], ["La", 0.288, 0.2332, 0.6625], ["La", 0.1674, 0.9382, 0.8556], ["O", 0.5746, 0.5833, 0.827], ["La", 0.1151, 0.3995, 0.8889], ["La", 0.7214, 0.7717, 0.5527], ["N", 0.6089, 0.9121, 0.6812]]}, "definitions": "The barrier for holes is the channel's valence edge less the insulator's, and that for electrons is the insulator's conduction edge less the channel's. By our own rule, the glass's valence edge passes over one filled level for every 20 anions, which in oxides usually puts it 0.2 to 0.7 eV under the highest, and with nitrogen can put it further. Its conduction edge passes over up to as many empty levels that are spread over fewer than ten atoms.", "run_times": ["r²SCAN and HSE06 on the channel's crystal in our DFT code (8 atoms): 279 s on 16 vCPUs (AMD EPYC).", "melt, quench and vibrations of the glass with PET-MAD, 6 runs (92 atoms): 809 to 1,671 s each on 4 vCPUs (AMD EPYC, Intel Xeon).", "r²SCAN relaxation of the glass in our DFT code, 6 runs (92 atoms): 412 to 1,314 s each on 16 vCPUs (AMD EPYC).", "levels of the glass in our DFT code, once with HSE06 and twice with dielectric-dependent PBE0, 6 runs (92 atoms): 327 to 481 s each on 16 vCPUs (AMD EPYC).", "melt and quench of the insulator on the channel with PET-MAD, 10 runs (225 atoms): 472 to 1,448 s each on 16 vCPUs (AMD EPYC, Intel Xeon).", "r²SCAN relaxation of the stack in our DFT code, 10 runs (225 atoms): 410 to 876 s each on 16 vCPUs (AMD EPYC, Intel Xeon)."]}